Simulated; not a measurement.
{"formula": "La3RuN", "space_group": "Pnma", "property": "Mössbauer parameters", "of": {"nucleus": "99Ru"}, "method": {"name": "r²SCAN", "program": "dft", "known_error": "In our tests its isomer shifts missed 11 measured ones by 0.06 mm/s on average, of a range of 1.9."}, "notes": ["The parameters are for atoms at rest. Velocities are for the γ ray of 89.4 keV. The coupling is eQVzz, for the excited level's tabulated quadrupole moment Q of +231 mb (Stone, IAEA, INDC(NDS)-0833, 2021).", "The isomer shift is against Ru metal, from the density at the nucleus by a straight line that is fitted to the measured shifts of 11 sites. Four of those are complex ions, which we calculated in salts of our own choice. We haven't compared this nucleus's calculated couplings with measured ones."], "structure": {"cell": {"a": 7.065, "b": 9.738, "c": 6.924}, "sites": [["La", "4c", 0.06, 0.25, 0.0959], ["La", "8d", 0.1825, 0.0556, 0.6836], ["Ru", "4c", 0.4335, 0.25, 0.9742], ["N", "4a", 0, 0, 0]], "relaxed_in": "r²SCAN", "starting_structure": "a guess, made by putting other elements into another crystal's structure, and relaxing or resizing it with learned potentials"}, "values": {"sites": {"Ru": {"isomer_shift_mm_per_s": 0.16, "quadrupole_coupling_mm_per_s": -0.94, "Vzz_1e21_V_per_m2": -12.2, "asymmetry": 0.6, "Vzz_axis": "at 83° to its shortest bond (to La)"}}}, "ground_state": {"method": "r²SCAN", "program": "dft", "energy_above_hull_meV_per_atom": 16, "magnetic_order": "none"}, "notes_on_the_results": {"notes": ["By Löwdin's projections, Ru's d orbitals hold 7.53 electrons, and dxy + dx²−y² − (dxz + dyz)/2 − dz² is −0.02, with z along the axis of Vzz. These counts move charge from anions to cations, so they compare only between sites with like neighbours, and to about 0.03 electron. A positive imbalance makes Vzz more positive, but uneven p orbitals, which aren't counted, often outweigh it."]}, "run_times": {"this_property": ["r²SCAN single point with electric field gradients, 2 runs (20 atoms): 18 s (200 k-points) and 29 s (392 k-points) on 16 vCPUs (AMD EPYC).", "r²SCAN single point (20 atoms, 200 k-points): 32 s on 16 vCPUs (AMD EPYC).", "Together these used 21 vCPU-minutes."]}}